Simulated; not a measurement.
{"material": "amorphous Zr₇₅Ba₂₅ oxynitride with 13% N", "nominal_atomic_percent": {"Ba": 9.46, "N": 8.08, "O": 54.09, "Zr": 28.37}, "how_its_cells_were_made": "The learned potential PET-MAD-S 1.6 cooled 6 melts of about 99 atoms (starting temperature 4200 to 4500 K) at 91 to 99 K/ps, with its pressure corrected to DFT's, to 45% of their starting temperature, and then to 300 K in a few ps. VASP, in r²SCAN+rVV10 without spin, then relaxed each glass's atoms and volume at 0 K. Springs kept the hot anions from pairing. So fast a quench leaves more disorder than a real glass has, and the composition may really crystallise or unmix.", "cell": "Number 6 of 6. One cell's values scatter about the glass's.", "atoms_in_the_cell": {"Ba": 9, "N": 8, "O": 53, "Zr": 28}, "structure": {"method": "A learned potential's quench, last relaxed in r²SCAN+rVV10 by our DFT code.", "cubic_cell_side_angstrom": 11.315, "positions_angstrom": {"Ba": [[8.8, 10.45, 7.46], [3.33, 9.3, 10.65], [0.05, 10.68, 11.29], [1.22, 6.0, 9.23], [10.75, 0.94, 4.67], [8.31, 6.6, 8.27], [2.27, 10.4, 4.62], [5.03, 9.12, 7.16], [10.82, 2.24, 8.64]], "N": [[3.27, 5.25, 6.14], [3.72, 2.83, 4.88], [6.19, 11.15, 0.03], [8.87, 7.3, 3.44], [6.03, 5.15, 6.13], [7.02, 2.07, 5.05], [2.92, 3.39, 8.31], [0.17, 6.71, 4.62]], "O": [[5.6, 8.08, 10.46], [1.98, 1.04, 10.01], [4.25, 4.04, 2.49], [4.02, 9.68, 1.97], [5.15, 0.26, 3.98], [7.51, 1.06, 8.55], [8.83, 10.48, 0.61], [3.76, 0.19, 6.45], [7.74, 8.0, 6.09], [3.99, 6.22, 8.99], [10.21, 7.92, 7.48], [6.46, 4.99, 0.58], [8.66, 3.55, 1.43], [0.88, 8.56, 9.87], [1.49, 0.9, 3.06], [9.34, 1.59, 6.69], [9.43, 5.22, 11.03], [10.38, 5.37, 2.25], [6.88, 10.13, 2.61], [4.0, 6.93, 1.09], [0.29, 4.35, 6.85], [9.11, 5.75, 5.81], [7.35, 4.92, 3.35], [7.09, 2.37, 10.91], [10.73, 9.05, 2.05], [3.04, 5.97, 3.53], [7.95, 7.76, 0.97], [4.6, 2.39, 10.51], [1.64, 7.39, 7.18], [10.06, 1.88, 0.14], [9.68, 3.28, 4.28], [1.94, 8.17, 3.08], [2.52, 9.72, 7.83], [6.28, 5.06, 9.33], [7.9, 9.07, 9.3], [5.56, 2.57, 7.53], [8.93, 9.96, 4.45], [6.5, 1.91, 2.07], [3.65, 4.58, 11.24], [4.36, 11.15, 9.02], [0.02, 9.51, 5.75], [3.88, 1.59, 1.63], [5.57, 6.8, 3.79], [1.11, 3.53, 4.42], [0.67, 3.78, 10.47], [3.67, 8.29, 5.05], [8.54, 3.78, 8.56], [6.58, 10.91, 6.15], [1.13, 6.37, 0.96], [8.72, 1.01, 2.9], [1.45, 3.63, 1.67], [1.39, 1.48, 6.67], [0.19, 10.98, 8.45]], "Zr": [[5.16, 11.31, 1.94], [10.75, 4.78, 5.09], [5.08, 6.17, 10.68], [5.02, 1.5, 5.73], [8.25, 1.13, 0.9], [2.49, 2.51, 3.09], [4.57, 4.86, 4.56], [10.75, 3.85, 0.79], [4.03, 7.89, 2.99], [7.24, 11.27, 4.35], [0.6, 9.05, 7.94], [5.26, 3.11, 0.98], [8.75, 9.13, 2.51], [7.28, 6.42, 4.94], [5.81, 1.01, 9.63], [7.21, 9.29, 11.03], [0.19, 7.27, 2.56], [2.7, 5.35, 1.57], [2.07, 3.4, 6.3], [4.71, 4.67, 7.76], [8.41, 5.87, 1.86], [2.6, 2.92, 10.21], [7.7, 2.53, 7.14], [7.94, 2.97, 3.45], [2.17, 6.91, 5.39], [7.82, 4.13, 10.44], [2.42, 0.36, 8.06], [9.94, 8.05, 5.44]]}}, "density": {"method": "The volume that VASP's r²SCAN+rVV10 gave after the learned potential's quench.", "known_error": "It was 4% from the measured density (root mean square) in 45 oxide glasses and dense films.", "g_per_cm3": 5.45}, "thermal_conductivity": {"method": "Calculated by the harmonic theory of Allen and Feldman, in r²SCAN+rVV10 without spin, by our plane-wave PAW DFT code. That relaxed the cell's atoms again at its volume, to 0.003 eV/Å, and found its force constants by perturbation theory, at 500 eV and Γ. They were interpolated to 4×4×4 wavevectors, with the long-ranged forces of the Born charges. A mode's diffusivity sums its couplings to the others by the heat flux, and we gave that sum's delta function a Gaussian's standard deviation of 1 meV, which is four spacings of the lower half of the modes. The modes have Bose–Einstein statistics, and the structure is frozen at every temperature. Anharmonicity, the long free paths of sound waves, any electrons' heat and a film's interfaces are left out.", "known_error": "It usually reads low, and it failed its check on films. For about 55 bulk oxide glasses at room temperature, it gave a median 0.8 of the measured value, and 0.65 to 1.1 for eight in ten. About a quarter of those were measured as diffusivities, which we multiplied by our own heat capacities. For 19 oxide and nitride films the median was 0.8 too, but that range was 0.5 to 1.6, and it predicted the changes between one laboratory's films no better than assuming none. In–Zn and In–Ga–Zn oxides read 0.45 to 0.75, and no oxide of Hf or Zr could be checked. Other temperatures are nearly unchecked, and the cold values can be much lower still, as Si₃N₄'s was at 100 K.", "at_300_k_w_per_m_k": 0.742, "along_x_y_and_z_at_300_k_w_per_m_k": [0.756, 0.738, 0.733], "by_temperature_w_per_m_k": {"100 K": 0.394, "150 K": 0.534, "200 K": 0.631, "250 K": 0.697, "300 K": 0.742, "400 K": 0.798, "500 K": 0.828, "600 K": 0.846}}, "dielectric_response": {"method": "Perturbation theory in r²SCAN+rVV10 by our DFT code, on a shifted 2×2×2 mesh, with the ions' part from the harmonic modes at Γ. One soft mode can dominate that part in a cell.", "known_error": "These weren't themselves checked against measurements. In 356 oxide cells both constants were a median 2% above those of a method in VASP, whose static constant erred by about 25% against measured oxides. That one was 1.6 to 1.8 times too high for five of nine films with much La or Zr, and only 0.4 to 0.6 of the four highest measured constants, those of Nb₂O₅, SrTa₂O₆, LaLuO₃ and a bismuth borate.", "electronic_dielectric_constant": 4.6, "static_dielectric_constant": 22.7, "mean_born_charges_e": {"Ba": 2.88, "N": -3.2, "O": -2.57, "Zr": 4.85}}, "run_times": ["r²SCAN+rVV10 relaxation, perturbation theory with a field and Allen–Feldman sums in our DFT code (98 atoms): 509 s on 16 vCPUs (AMD EPYC)."]}